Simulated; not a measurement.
{"material": "CuPd(110) on KCl(110) (rock salt structure)", "family": "metal films on oxides and halides", "design": {"metal": "CuPd(110)", "substrate": "KCl(110)"}, "interface": "CuPd(110) on KCl(110) (rock salt structure)", "metal_structure": "caesium chloride", "model": "A clean film on a clean face, at 0 K. It is strained to a common cell with at least six of its atoms to a layer, and never to a smaller one or a multiple of that, even where the two lattices match, so it usually meets the face at many different sites. The work of adhesion is the work to part them, or twice the metal's surface energy if that is less. The contact angle follows from it by the Young–Dupré equation.", "method": "r²SCAN+rVV10 with PAW at 450 eV, in the DFT code. The learned potential PET-MAD searched for the face's reconstruction and the film's placing, and DFT relaxed the lowest that it found, with the ceramic's lower half held and the film's outer layers rigid. There is no dipole correction. Each material's crystal and surface energy, and an insulator's band edges, were calculated once beforehand, and aren't among this design's timed runs.", "check_against_measurements": {"summary": "The work of adhesion was compared with published wetting, mostly read at second hand (Harding 1970, Ogino 1973, Li 1992, Gladkikh 2015, and others). Nearly all is of liquid drops, whose works were divided by 0.78, the median ratio of the liquids' measured tensions to the calculated surface energies. On 46 pairs, changes were 0.73 J/m² off, against 0.84 for predicting none, but changes of substrate alone were no better than predicting none, and Fe, Co and Ni on silica came out about 1 J/m² too low. So the least change is supported only for a change of metal. A single contact angle, fitted to all pairs, does better, at 0.60. Pairs that reacted in the laboratory were left out, though some are allowed here, such as Ti on MgO. The angle was not scored, and the height and the barrier are unchecked. Three pairs that were found later, on Y₂O₃ and BaTiO₃, were missed by 0.4 to 0.6 J/m², and leave those figures nearly as they are. Only 16 of the listed crystals were compared, so the rest are unchecked, as are films of Sb, Bi and compounds.", "properties": {"work of adhesion": {"bar": "missed, with an error in a change of 0.73 J/m² where at most 0.45 was allowed, and 73% of signs right where 80% were needed", "least_change_taken_as_resolved": "0.8 J/m²"}}, "failed": {"a work of adhesion's change between two substrates": "an error in a change of 0.68 J/m², against a bar of 0.45 and 0.60 for predicting no change"}}, "warnings": ["The film is perfectly ordered, and none of its elements is let gather at a face. Its contact angle is only formal."], "work_of_adhesion_J_per_m2": 0.57, "work_to_part_J_per_m2": 0.57, "work_to_part_before_sides_relax_J_per_m2": 0.63, "work_to_part_by_PET_MAD_J_per_m2": 0.34, "given_back_as_sides_relax_J_per_m2": {"film": 0.04, "ceramic": 0.02}, "contact_angle_degrees": 135, "metal_surface_energy_J_per_m2": 1.95, "ceramic_surface_energy_mean_of_both_faces_J_per_m2": 0.36, "first_layer_above_highest_ceramic_atom_angstrom": 2.57, "first_layer_to_nearest_ceramic_atom": {"Cu–K": {"least_angstrom": 3.18, "mean_angstrom": 3.59, "film_atoms": 9, "film_atoms_near_the_least": 4, "near_means_within_angstrom": 0.35}, "Cu–Cl": {"least_angstrom": 2.47, "mean_angstrom": 3.39, "film_atoms": 9, "film_atoms_near_the_least": 2, "near_means_within_angstrom": 0.35}, "Pd–K": {"least_angstrom": 3.16, "mean_angstrom": 3.58, "film_atoms": 9, "film_atoms_near_the_least": 4, "near_means_within_angstrom": 0.35}, "Pd–Cl": {"least_angstrom": 2.59, "mean_angstrom": 3.38, "film_atoms": 9, "film_atoms_near_the_least": 2, "near_means_within_angstrom": 0.35}}, "in_the_top_angstrom_of_a_cell_of_the_bare_face": "1 Cl and 1 K", "area_angstrom2": 110.0, "film_principal_strains": [-0.009, -0.009], "angle_as_laid_between_film_shortest_in_plane_bond_and_face_shortest_repeat_degrees": 15.8, "k_mesh": [3, 2, 1], "electron_barrier_with_HSE06_edges_eV": 2.86, "ceramic_HSE06_gap_on_its_mesh_eV": 6.6, "barrier_range_over_the_middle_atoms_eV": 0.62, "barrier_definition": "The bulk's HSE06 conduction edge, lined up on the electrostatic potential at the slab's middle atoms, less the slab's r²SCAN+rVV10 Fermi level. The range is the span of those atoms' line-ups. That span is between single sites of a thin, relaxed slab, and isn't the mean's error. In 173 test designs the innermost atoms alone moved the mean by at most about 0.25 eV.", "bulk_HSE06_and_r2SCAN_edges_seconds_on_16_CPUs": 6, "crystals": ["CuPd is indexed in Pm-3m, with a = 2.966 Å, as DFT relaxed it. It started from the Crystallography Open Database's entry 9008813, which PET-MAD relaxed first."], "structure_relaxed_by_PET_MAD": {"cell_angstrom": [[8.818, 0.0, 0.0], [0.0, 12.47, 0.0], [0.0, 0.0, 26.709]], "elements": ["K", "K", "K", "K", "Cl", "Cl", "Cl", "Cl", "K", "K", "K", "K", "Cl", "Cl", "Cl", "Cl", "K", "K", "K", "K", "Cl", "Cl", "Cl", "Cl", "K", "K", "K", "K", "Cl", "Cl", "Cl", "Cl", "Pd", "Pd", "Pd", "Pd", "Pd", "Pd", "Pd", "Pd", "Pd", "Cu", "Cu", "Cu", "Cu", "Cu", "Cu", "Cu", "Cu", "Cu", "Pd", "Pd", "Pd", "Pd", "Pd", "Pd", "Pd", "Pd", "Pd", "Cu", "Cu", "Cu", "Cu", "Cu", "Cu", "Cu", "Cu", "Cu", "Pd", "Pd", "Pd", "Pd", "Pd", "Pd", "Pd", "Pd", "Pd", "Cu", "Cu", "Cu", "Cu", "Cu", "Cu", "Cu", "Cu", "Cu", "Pd", "Pd", "Pd", "Pd", "Pd", "Pd", "Pd", "Pd", "Pd", "Cu", "Cu", "Cu", "Cu", "Cu", "Cu", "Cu", "Cu", "Cu"], "positions_angstrom": [[2.203, 3.114, 5.544], [2.203, 9.35, 5.544], [6.612, 3.114, 5.544], [6.612, 9.35, 5.544], [2.207, 12.466, 5.5], [2.207, 6.231, 5.5], [6.616, 12.466, 5.5], [6.616, 6.231, 5.5], [0.0, 0.0, 7.645], [0.0, 6.235, 7.645], [4.409, 0.0, 7.645], [4.409, 6.235, 7.645], [0.0, 3.118, 7.645], [0.0, 9.353, 7.645], [4.409, 3.118, 7.645], [4.409, 9.353, 7.645], [2.2, 3.13, 9.968], [2.206, 9.365, 9.929], [6.613, 3.13, 9.935], [6.612, 9.367, 10.024], [2.209, 0.01, 9.874], [2.191, 6.248, 9.878], [6.645, -0.007, 9.884], [6.575, 6.267, 9.882], [0.042, -0.002, 12.011], [-0.047, 6.189, 11.973], [4.441, 0.084, 11.966], [4.365, 6.271, 12.01], [8.788, 3.136, 12.179], [8.903, 9.27, 12.271], [4.428, 3.134, 12.171], [4.321, 9.482, 12.274], [13.458, 2.524, 14.736], [9.527, 1.104, 14.935], [14.415, 12.178, 14.93], [12.47, 5.264, 14.941], [8.542, 3.848, 14.744], [11.5, 7.995, 14.895], [7.586, 6.66, 14.926], [10.502, 10.845, 14.896], [15.409, 9.419, 14.88], [14.932, 4.612, 14.865], [11.0, 3.185, 14.899], [15.885, 1.761, 14.865], [13.972, 7.308, 14.954], [10.029, 5.918, 14.911], [12.942, 10.103, 14.65], [9.06, 8.738, 14.644], [11.973, 0.453, 14.902], [8.03, 11.528, 14.956], [15.405, 3.184, 16.971], [11.453, 1.786, 17.014], [7.561, 0.45, 17.026], [14.425, 5.918, 17.027], [10.537, 4.579, 17.016], [13.432, 8.784, 16.951], [9.498, 7.372, 16.94], [12.491, 11.468, 16.938], [8.558, 10.051, 16.949], [12.964, 3.811, 16.964], [9.026, 2.551, 16.966], [13.898, 1.155, 16.94], [11.978, 6.683, 17.01], [8.091, 5.216, 16.94], [10.996, 9.419, 16.982], [15.848, 8.029, 16.999], [10.007, 12.155, 17.009], [14.96, 10.805, 17.001], [13.444, 2.491, 19.111], [9.525, 1.106, 19.111], [14.424, 12.19, 19.111], [12.465, 5.262, 19.111], [8.546, 3.877, 19.111], [11.485, 8.034, 19.111], [7.566, 6.648, 19.111], [10.505, 10.805, 19.111], [15.404, 9.419, 19.111], [14.914, 4.569, 19.111], [10.995, 3.184, 19.111], [15.894, 1.798, 19.111], [13.934, 7.341, 19.111], [10.015, 5.955, 19.111], [12.955, 10.112, 19.111], [9.036, 8.726, 19.111], [11.975, 0.413, 19.111], [8.056, 11.497, 19.111], [15.404, 3.184, 21.209], [11.485, 1.798, 21.209], [7.566, 0.413, 21.209], [14.424, 5.955, 21.209], [10.505, 4.57, 21.209], [13.444, 8.726, 21.209], [9.525, 7.341, 21.209], [12.465, 11.497, 21.209], [8.546, 10.112, 21.209], [12.955, 3.877, 21.209], [9.036, 2.491, 21.209], [13.934, 1.105, 21.209], [11.975, 6.648, 21.209], [8.056, 5.262, 21.209], [10.995, 9.419, 21.209], [15.894, 8.033, 21.209], [10.015, 12.19, 21.209], [14.914, 10.805, 21.209]]}, "structure_relaxed_by_DFT": {"cell_angstrom": [[8.818, 0.0, 0.0], [0.0, 12.47, 0.0], [0.0, 0.0, 26.709]], "elements": ["K", "K", "K", "K", "Cl", "Cl", "Cl", "Cl", "K", "K", "K", "K", "Cl", "Cl", "Cl", "Cl", "K", "K", "K", "K", "Cl", "Cl", "Cl", "Cl", "K", "K", "K", "K", "Cl", "Cl", "Cl", "Cl", "Pd", "Pd", "Pd", "Pd", "Pd", "Pd", "Pd", "Pd", "Pd", "Cu", "Cu", "Cu", "Cu", "Cu", "Cu", "Cu", "Cu", "Cu", "Pd", "Pd", "Pd", "Pd", "Pd", "Pd", "Pd", "Pd", "Pd", "Cu", "Cu", "Cu", "Cu", "Cu", "Cu", "Cu", "Cu", "Cu", "Pd", "Pd", "Pd", "Pd", "Pd", "Pd", "Pd", "Pd", "Pd", "Cu", "Cu", "Cu", "Cu", "Cu", "Cu", "Cu", "Cu", "Cu", "Pd", "Pd", "Pd", "Pd", "Pd", "Pd", "Pd", "Pd", "Pd", "Cu", "Cu", "Cu", "Cu", "Cu", "Cu", "Cu", "Cu", "Cu"], "positions_angstrom": [[2.203, 3.114, 5.544], [2.203, 9.35, 5.544], [6.612, 3.114, 5.544], [6.612, 9.35, 5.544], [2.207, 12.466, 5.5], [2.207, 6.231, 5.5], [6.616, 12.466, 5.5], [6.616, 6.231, 5.5], [0.0, 0.0, 7.645], [0.0, 6.235, 7.645], [4.409, 0.0, 7.645], [4.409, 6.235, 7.645], [0.0, 3.118, 7.645], [0.0, 9.353, 7.645], [4.409, 3.118, 7.645], [4.409, 9.353, 7.645], [2.199, 3.13, 9.98], [2.204, 9.364, 9.961], [6.612, 3.129, 9.948], [6.609, 9.365, 10.004], [2.196, 0.011, 9.892], [2.209, 6.248, 9.893], [6.628, -0.001, 9.897], [6.595, 6.26, 9.894], [0.008, 0.007, 12.016], [-0.01, 6.226, 11.988], [4.409, 0.056, 11.989], [4.397, 6.268, 12.016], [8.771, 3.167, 12.209], [8.868, 9.296, 12.275], [4.442, 3.114, 12.195], [4.349, 9.457, 12.284], [13.458, 2.527, 14.709], [9.534, 1.099, 14.914], [14.417, 12.168, 14.91], [12.462, 5.264, 14.92], [8.536, 3.832, 14.712], [11.486, 7.982, 14.874], [7.577, 6.662, 14.906], [10.508, 10.848, 14.875], [15.406, 9.417, 14.864], [14.92, 4.612, 14.873], [10.998, 3.183, 14.884], [15.892, 1.747, 14.872], [13.961, 7.314, 14.939], [10.013, 5.907, 14.918], [12.939, 10.079, 14.69], [9.053, 8.751, 14.681], [11.982, 0.452, 14.914], [8.033, 11.52, 14.941], [15.407, 3.181, 16.947], [11.456, 1.798, 16.99], [7.558, 0.435, 17.0], [14.435, 5.928, 17.0], [10.539, 4.564, 16.992], [13.431, 8.763, 16.944], [9.501, 7.367, 16.926], [12.492, 11.468, 16.928], [8.564, 10.069, 16.941], [12.977, 3.818, 16.936], [9.019, 2.541, 16.937], [13.897, 1.157, 16.905], [11.974, 6.67, 16.978], [8.097, 5.207, 16.904], [10.998, 9.416, 16.949], [15.856, 8.042, 16.972], [10.018, 12.165, 16.976], [14.956, 10.79, 16.974], [13.446, 2.489, 19.074], [9.527, 1.103, 19.074], [14.426, 12.188, 19.074], [12.466, 5.26, 19.074], [8.547, 3.875, 19.074], [11.486, 8.031, 19.074], [7.567, 6.646, 19.074], [10.506, 10.802, 19.074], [15.405, 9.417, 19.074], [14.915, 4.567, 19.074], [10.996, 3.182, 19.074], [15.895, 1.796, 19.074], [13.936, 7.338, 19.074], [10.017, 5.953, 19.074], [12.956, 10.11, 19.074], [9.037, 8.724, 19.074], [11.976, 0.41, 19.074], [8.057, 11.495, 19.074], [15.405, 3.182, 21.171], [11.486, 1.796, 21.171], [7.567, 0.411, 21.171], [14.426, 5.953, 21.171], [10.506, 4.567, 21.171], [13.446, 8.724, 21.171], [9.527, 7.339, 21.171], [12.466, 11.495, 21.171], [8.547, 10.11, 21.171], [12.956, 3.874, 21.171], [9.037, 2.489, 21.171], [13.936, 1.103, 21.171], [11.976, 6.646, 21.171], [8.057, 5.26, 21.171], [10.996, 9.417, 21.171], [15.895, 8.031, 21.171], [10.017, 12.188, 21.171], [14.915, 10.802, 21.171]]}, "notes_on_the_results": {"warnings": ["The ceramic's top, from which the height is taken, is at its highest Cl, and 0.24 Å above the bare face's. Of the atoms in its outer 1 Å, 4 of 4 Cl have risen by 0.16 to 0.25 Å. The rest have kept their heights within 0.1 Å."]}, "run_times": ["search of a film's placings with PET-MAD (104 atoms): 57 s on 16 vCPUs (AMD EPYC).", "r²SCAN+rVV10 relaxation of a slab, 5 runs (32 to 104 atoms): 46 to 231 s each on 16 vCPUs (AMD EPYC, Intel Xeon).", "r²SCAN+rVV10 levels of a slab (104 atoms): 68 s on 16 vCPUs (AMD EPYC)."]}